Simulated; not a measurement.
{"formula": "Ti6P2O", "space_group": "C2/m", "property": "electric field gradients and quadrupole couplings", "method": {"name": "r²SCAN", "program": "dft", "known_error": "In our tests on 74 crystals, 83 quadrupole couplings of various elements lay typically 10% from the measured ones, and within 25% four times in five, though small ones can be far off."}, "notes": ["The gradients are for atoms at rest. Vzz is the tensor's principal value of largest size. A coupling is the size of eQVzz/h, for the isotope's tabulated quadrupole moment Q (Stone, IAEA, INDC(NDS)-0833, 2021). A site's number counts its element's sites in the structure's order."], "caution": "Some of these results are doubtful; see the notes after them.", "values": {"sites": {"Ti1": {"Vzz_1e21_V_per_m2": 3.88, "asymmetry": 0.62, "Vzz_axis": "at 82° to its shortest bond (to O)", "isotope": "49Ti", "quadrupole_coupling_size_MHz": 23.2, "highest_NQR_line_MHz": 4.76}, "Ti2": {"Vzz_1e21_V_per_m2": 1.41, "asymmetry": 0.5, "Vzz_axis": "along b", "isotope": "49Ti", "quadrupole_coupling_size_MHz": 8.39, "highest_NQR_line_MHz": 1.75}, "Ti3": {"Vzz_1e21_V_per_m2": -3.69, "asymmetry": 0.14, "Vzz_axis": "at 81° to its shortest bond (to O)", "isotope": "49Ti", "quadrupole_coupling_size_MHz": 22.1, "highest_NQR_line_MHz": 4.72}, "P": {"Vzz_1e21_V_per_m2": 1.98, "asymmetry": 0.36}, "O": {"Vzz_1e21_V_per_m2": 2.71, "asymmetry": 0.36, "isotope": "17O", "quadrupole_coupling_size_MHz": 1.68, "highest_NQR_line_MHz": 0.491}}}, "structure": {"cell": {"a": 9.836, "b": 3.282, "c": 7.684, "beta": 91.19}, "sites": [["Ti", "4i", 0.0554, 0, 0.7404], ["Ti", "4i", 0.3602, 0, 0.5562], ["Ti", "4i", 0.3626, 0, 0.9527], ["P", "4i", 0.2495, 0, 0.2512], ["O", "2a", 0, 0, 0]], "relaxed_in": "r²SCAN", "starting_structure": "a calculated one from the Materials Project"}, "ground_state": {"method": "r²SCAN", "program": "dft", "energy_above_hull_meV_per_atom": 17, "magnetic_order": "none"}, "notes_on_the_results": {"notes": ["At P and O, a coarser mesh of k-points may change the gradient by up to a quarter, or by 0.04 × 10²¹ V/m² where it is small."]}, "run_times": {"this_property": ["r²SCAN single point with electric field gradients, 2 runs (9 atoms): 11 s (1,620 k-points) and 33 s (3,402 k-points) on 16 vCPUs (AMD EPYC)."]}}